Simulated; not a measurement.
{"formula": "NiNb2O6", "space_group": "C2/m", "property": "relaxed structure and formation energy", "method": {"name": "r²SCAN+U (U = 2.4 eV on Ni)", "program": "dft", "known_error": "On oxides and halides with a U in our tests, it missed measured formation enthalpies by 0.03 eV per atom and volumes by 1% on average. Its competing phases and elements may have used any of our builds. Put on one zero, their energies agreed within 0.13 meV per atom in nine of ten, but about one magnetic run in fifty ended in another state."}, "notes": ["A learned potential took the relaxation's first steps, and DFT finished it. No distortion of lower symmetry was looked for, except any that an order of spins or orbitals brings, so the crystal may be unstable against one.", "The hull is built from a list of measured and predicted phases of these elements, in the same method. Most of those were relaxed by a learned potential and then loosely by DFT, which in a few left the potential's cell as it was.", "The energies of the metals with a U, and of O₂, F₂ and Cl₂, each have a shift that is fitted to measured formation enthalpies.", "A label such as Nb1 counts that element's sites, in the structure's order.", "The formation energy is relative to Ni's fitted energy, bcc Nb and O₂'s fitted energy.", "The relaxed crystal is itself among the listed phases, one from the Materials Project.", "In our tests on oxides of divalent Mn or Ni, the gap in r²SCAN with a U was mostly too narrow, by up to 1.8 eV.", "r²SCAN+U can choose the wrong magnetic order, or give one to a crystal that really has none."], "values": {"formation_energy_eV_per_atom": -2.586, "energy_above_hull_meV_per_atom": 65, "band_gap_eV": 2.13, "gap_is_direct": false, "least_direct_gap_eV": 2.43, "density_g_per_cm3": 5.55, "volume_Å3_per_atom": 11.32, "magnetic_order": "antiferromagnetic", "kind_of_order_is_decided_in_this_method": true, "net_moment_μB_per_formula_unit": 0.0, "dimensions_of_bonding": 3, "is_polar": false, "nearest_neighbours_Å": {"Nb–O": 1.89, "Ni–O": 2.03}, "neighbours": {"Ni": "6 O at 2.03 to 2.14 Å [NiO₆ octahedron, angles 76 to 99°]", "Nb1, Nb2 and Nb3": "6 O at 1.89 to 2.14 Å [NbO₆ octahedron, uneven bonds, angles 79 to 110°]", "O1": "1 Nb at 1.92 Å and 2 Ni at 2.03 Å", "O2": "3 Nb (1 at 2.03, 1 at 2.06 and 1 at 2.14 Å)", "O3 and O4": "2 Nb at 1.89 to 2.10 Å and 1 Ni at 2.05 to 2.07 Å", "O5": "2 Nb at 1.97 and 1.99 Å and 1 Ni at 2.14 Å"}, "shortest_distances_of_other_pairs_Å": {"Ni–Ni": 2.97, "Nb–Nb": 3.07, "Ni–Nb": 3.15}, "lowest_mixture_of_other_formulas": [{"formula": "Nb2O5", "space_group": "C2/c", "share_of_atoms": 0.583, "formation_energy_eV_per_atom": -2.995, "structure_is_from": "the Materials Project"}, {"formula": "Ni4Nb2O9", "space_group": "Pbcn", "share_of_atoms": 0.417, "formation_energy_eV_per_atom": -2.071, "structure_is_from": "the Materials Project"}], "energy_above_that_mixture_meV_per_atom": 24}, "measured": ["Measured on NiNb2O6 (columbite-type orthorhombic, Pbcn): band gap 2.2 eV.", "Measured on Nb2NiO6 (Pbcn): volume 11.16 Å³/atom (diffraction)."], "structure": {"cell": {"a": 9.07, "b": 6.591, "c": 7.371, "beta": 112.35}, "sites": [["Ni", "4i", 0.3407, 0, 0.8377], ["Nb", "2a", 0, 0, 0], ["Nb", "2c", 0, 0, 0.5], ["Nb", "4i", 0.3457, 0, 0.3155], ["O", "4g", 0, 0.2908, 0], ["O", "4i", 0.1057, 0, 0.3011], ["O", "4i", 0.2332, 0, 0.0396], ["O", "4i", 0.4327, 0, 0.6236], ["O", "8j", 0.1571, 0.2003, 0.6593]], "relaxed_in": "r²SCAN+U (U = 2.4 eV on Ni)", "before_relaxation": {"source": "a calculated one from the Materials Project", "space_group": "C2/m", "cell": {"a": 9.203, "b": 6.687, "c": 7.493, "beta": 112.74}, "sites": [["Ni", "4i", 0.3418, 0, 0.8377], ["Nb", "2a", 0, 0, 0], ["Nb", "2c", 0, 0, 0.5], ["Nb", "4i", 0.3449, 0, 0.316], ["O", "4g", 0, 0.291, 0], ["O", "4i", 0.1048, 0, 0.3007], ["O", "4i", 0.2336, 0, 0.0396], ["O", "4i", 0.4336, 0, 0.6247], ["O", "8j", 0.158, 0.2, 0.6589]]}}, "notes_on_the_results": {"notes": ["Through its 6 O, Ni shares edges with 1 Ni and 1 Nb, and corners with 8 Nb. Through its 6 O, Nb1 shares edges with 2 Nb, and corners with 6 Ni and 2 Nb (Nb–O–Nb 129°). Through its 6 O, Nb2 shares edges with 2 Ni, and corners with 8 Nb (Nb–O–Nb 129 to 136°). Through its 6 O, Nb3 shares edges with 2 Nb, and corners with 5 Ni and 3 Nb (Nb–O–Nb 134 to 136°).", "The crystal lies 65 meV per atom above another structure of this formula, a measured one (COD 2002316) in space group Pbcn. That structure has a formation energy of −2.650 eV per atom and 11.2 Å³ per atom, and is listed with 36 atoms in its primitive cell. On its own mesh of k-points, that structure's gap is 3.2 eV in r²SCAN+U (a full calculation may find another magnetic order, and a gap that differs by about 1 eV).", "Occupations of the d shells' natural orbitals, out of 1 for each spin, with U = 2.4 eV on Ni: Ni, majority 1.00 × 3, 0.99 × 2 and minority 1.00, 0.99 × 2, 0.15, 0.13.", "The band gap is indirect, from the zone-boundary point k = (0, 0, 0.5) to the zone-boundary point k = (0.5, 0.5, 0). The least direct gap lies at Γ. Here k is in the reciprocal axes of the conventional cell."]}, "run_times": {"relaxation_and_ground_state": ["The learned potential PET-OMat, first guess at the structure, which DFT may not use (18 atoms): 10 s on 4 vCPUs (AMD EPYC).", "r²SCAN+U single point, 7 runs (18 atoms): from 11 s (48 k-points, light settings) to 38 s (48 k-points, spin-polarised, light settings) on 4 vCPUs (AMD EPYC), summing to 2.3 min.", "r²SCAN+U single point, 12 runs (spin-polarised): from 11 s (36 atoms, 24 k-points, light settings) to 24 s (18 atoms, 192 k-points) on 16 vCPUs (AMD EPYC), summing to 3.2 min.", "r²SCAN+U relaxation (18 atoms, 48 k-points, spin-polarised, 7 steps): 12 s on 16 vCPUs (AMD EPYC).", "r²SCAN+U single point with band energies, 2 runs (18 atoms, 192 k-points, spin-polarised): 35 s (bands at 70 k-points) and 38 s (bands at 122 k-points) on 16 vCPUs (AMD EPYC).", "Together these used 84 vCPU-minutes."]}}